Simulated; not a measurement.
{"formula": "K6IBr5", "space_group": "C2/m", "property": "refractive index and optical absorption", "method": {"name": "r²SCAN+rVV10 by independent particles, moved to HSE06's gap, without excitons, local fields, phonons or spin–orbit coupling", "program": "dft", "known_error": "In our tests on 54 crystals with direct gaps over 1.2 eV, it missed the refractive index measured below the gap by 3% on average, while Abbe numbers were about a quarter too high, and absorption near the edge was often only half the measured."}, "notes": ["The onsets rest on HSE06's gap, which is too narrow in such halides, and leave out excitons, which lower a real edge and so take back part of that error. In our tests on five, that gap lay from 1.5 eV under the measured edge of absorption to 0.3 above it.", "The remaining notes are on the crystal's structure and ground state.", "The gap of a halide in r²SCAN+rVV10 is typically 25 to 35% too narrow, by our tests.", "With spin–orbit coupling a gap in r²SCAN+rVV10 is usually too narrow, so it needn't be nearer the real one than the gap without."], "caution": "Some of these results are doubtful; see the notes after them.", "structure": {"cell": {"a": 8.112, "b": 14.046, "c": 8.109, "beta": 109.51}, "sites": [["K", "4i", 0.2597, 0, 0.7445], ["K", "8j", 0.2421, 0.3275, 0.7441], ["I", "2a", 0, 0, 0], ["Br", "2d", 0, 0.5, 0.5], ["Br", "4g", 0, 0.3331, 0], ["Br", "4h", 0, 0.1636, 0.5]], "relaxed_in": "r²SCAN+rVV10", "starting_structure": "a calculated one from the Alexandria database"}, "values": {"refractive_index_at_long_wavelengths": 1.63, "electronic_permittivity": 2.67, "refractive_index_at_589_nm": 1.66, "birefringence_at_long_wavelengths": 0.0, "birefringence_at_589_nm": 0.0, "abbe_number": 35, "onset_of_direct_absorption_at_1_per_μm_eV": 5.38, "onset_above_band_gap_eV": 0.04, "onset_of_direct_absorption_at_10_per_μm_eV": 6.32, "direct_absorption_at_589_nm_per_μm": 0, "efficiency_of_an_ideal_solar_cell_0.5_μm_thick_by_direct_absorption_percent": 0.0}, "ground_state": {"method": "r²SCAN+rVV10", "program": "dft", "energy_above_hull_meV_per_atom": 5, "magnetic_order": "none"}, "notes_on_the_results": {"notes": ["Every transition is moved up by 0.56 eV, which makes the least direct gap 5.34 eV, as in HSE06. That is also its band gap.", "The transition across r²SCAN+rVV10's least direct gap, at Γ, is allowed: its Kane energy 2|p|²/m is 5.59 eV, as a mean over polarisations. That is summed over the 3 transitions within about 0.03 eV of the lowest.", "The polarisations' onsets lie close together: their spread, from where one reaches 1 per μm to where all do, is 0.03 eV.", "Up to 12 eV, the mean ε₂, smoothed by 0.1 eV, has peaks of 4.5 at 7.9 eV and 3.7 at 10.5 eV.", "Spin–orbit coupling, which is left out, narrows the least direct gap by 0.25 eV, and may move the onsets by as much."]}, "run_times": {"this_property": ["HSE06 single point with band energies (12 atoms, 18 k-points, bands at 4 k-points): 17 s on 16 vCPUs (Intel Xeon).", "r²SCAN+rVV10 single point with independent-particle optics (12 atoms, 36 k-points, 127 bands, k·p interpolation between the k-points): 65 s on 4 vCPUs (Intel Xeon).", "r²SCAN+rVV10 single point with independent-particle optics (12 atoms, 36 k-points, 1 k-point for the optics, 40 empty bands): 33 s on 4 vCPUs (Intel Xeon).", "Together these used 11 vCPU-minutes."]}}